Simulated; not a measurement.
{"title": "an adsorbed TaOCl taking Cl from the terrace, and leaving as TaOCl₂, on Ta(110) with 4 Cl on the cell's terrace", "sort": "a metal adatom's uptake of a ligand, and its desorption", "process": "chemical etching, by neutral molecules or atoms in a vacuum, with no ions, light or solvent", "equation": "*TaOCl + *Cl → TaOCl₂(g)", "notation": "A star marks an atom or group that is bound to the metal, and (g) one molecule in the gas. The adatom is written with every ligand that touches it, whether or not that also touches the terrace.", "surface": "Ta(110), with one Ta adatom as *TaOCl, and 4 further Cl on the terrace in each cell (3.3 per nm²). A learned potential relaxed 240 arrangements, and DFT 3 of the lowest that have just those ligands on the adatom, a further Cl near it and a whole terrace. The lowest that kept those ligands and the terrace in DFT began the search for paths. But the energies count from a form that r²SCAN+rVV10 puts about 0.07 eV lower. It came from a later check, which compared the minima that DFT had already met with any new ones that a learned potential proposed and DFT relaxed, with the further Cl at any distance. Another may be lower still.", "series": [{"series": "A metal's adatom takes a ligand from the terrace and desorbs (the element that it takes: Cl; the atoms of that element that it already has: 1; its other ligands, which are O atoms: 1; the atoms of that element on the cell's terrace: 4)", "what_changes": "the metal and its face", "here": "Ta on Ta(110)"}, {"series": "A metal's adatom takes a ligand from the terrace and desorbs (the metal and its face: Ta on Ta(110); the atoms of that element that it already has: 1; its other ligands, which are O atoms: 1; the atoms of that element on the cell's terrace: 4)", "what_changes": "the element that it takes", "here": "Cl"}, {"series": "A metal's adatom takes a ligand from the terrace and desorbs (the metal and its face: Ta on Ta(110); the element that it takes: Cl; its other ligands, which are O atoms: 1; the atoms of that element on the cell's terrace: 4)", "what_changes": "the atoms of that element that it already has", "here": 1}, {"series": "A metal's adatom takes a ligand from the terrace and desorbs (the metal and its face: Ta on Ta(110); the element that it takes: Cl; the atoms of that element that it already has: 1; the atoms of that element on the cell's terrace: 4)", "what_changes": "its other ligands, which are O atoms", "here": 1}, {"series": "A metal's adatom takes a ligand from the terrace and desorbs (the metal and its face: Ta on Ta(110); the element that it takes: Cl; the atoms of that element that it already has: 1; its other ligands, which are O atoms: 1)", "what_changes": "the atoms of that element on the cell's terrace", "here": 4}], "method": {"slab": "The slab was cut from the bulk crystal, with 4 atomic layers. The lowest 2 are held at the bulk's places. For this record DFT relaxed all but the 32 held atoms of the slab's 71 (Ta₆₅OCl₅), in a periodic cell of 11.41 by 11.41 Å at 109° (1.23 nm²) that is 25 Å high.", "dft": "Plane-wave PAW DFT, with a cutoff of 540 eV (around which the plane waves fade out), a 3×3 mesh of k-points shifted from Γ by 0.5 and 0.5 of a step, Gaussian smearing of 0.2 eV and a dipole correction. Each gas is one molecule in a box, at the same cutoff. Structures were converged on r²SCAN+rVV10's own forces, to 0.03 eV/Å unless a doubt says otherwise, by our optimiser, in which a learned potential only chooses the next point. Each energy is then a single point with a search for lower electronic states, magnetic ones included. The values in rev-vdW-DF2 and RPBE are such single points on r²SCAN+rVV10's structures, and not those methods' own minima or saddles. RPBE has no dispersion term, so can put a state that dispersion binds, as it does a large adsorbed molecule, far too high.", "search": "Paths were searched with the potential PET-MAD (PET-MAD-S 1.6, learned from r²SCAN without spin), with D3(BJ) added. From 2 choices of reacting atoms it relaxed 380 poses with the bonds half made, tried to climb from 11 of them to saddles, and drove the bonds from 40 other starts, and found 41 paths, repeats included. The choices were of these sorts: with Cl pulled along the terrace; with Cl pulled off the terrace. 6 of the lowest paths were then tried in DFT. Each saddle has a negative curvature in DFT, and was followed down on both sides. A lower path, or another reaction altogether, may exist. Beside those counts, a second search from 44 new starts, with another learned potential, offered DFT three further paths. A further search with the first potential set a terrace's Cl down all around the group, and pulled it in from 8 places where it came to rest. That gave no path, or none that looked clearly better, for DFT to follow. The path from those searches leaves out a move of over 1 Å on the terrace. So a learned potential tried 258 hops, turns and uptakes, in search of a whole route, with any minima that the terrace's symmetry or an exchange of like atoms relates taken as one. DFT sized 1 route, by a few steps of relaxation at new minima, and across the proposed modes of new saddles. The record gives the best that DFT then followed, with each saddle converged and followed down on both sides. Not every saddle's vibrations were calculated, and at those without, only a few directions were tested for a second negative curvature.", "zero_point_terms": "They are harmonic, from the vibrations of 8 atoms at and around the reacting bonds, with all the others held.", "warnings": "The optimiser's points go through the program's interface for dynamics, which can warn of a trajectory's energy whenever the search jumps to an unrelated structure. A real change of electronic state at a given structure shows against its single point, and is then listed as a doubt."}, "known_errors": ["This sort of step hasn't been checked against measurements. In a related check of 14 measured bonds of H, O, Cl and I atoms to metals, r²SCAN+rVV10 overbound by a mean 12% (28% in the four with a halogen), where RPBE erred by 5%.", "In 25 such steps whose site and path were searched again, from other seeds and harder, the barrier moved by a mean 0.09 eV (16%). It fell by 0.1 to 0.2 eV in four, and rose by 0.1 to 0.5 eV in six. ", "Energies are electronic ones, extrapolated to no smearing, with no zero-point, thermal or entropy terms and no spin–orbit coupling. They hold for this slab and coverage, and the slab's size wasn't varied for this case.", "The adatom stands for one that a step edge, an ion or earlier etching has supplied, and the cost of making it isn't included. Real metals often etch through a thicker reacted layer, or as dimers and trimers, which weren't calculated."], "doubts": ["The leaving molecule has an open shell, for which semilocal DFT without spin–orbit coupling is less sure. That bears only on the energies to the gas.", "Some of these results are doubtful; see the notes after them."], "reacting_bonds": {"mechanism_searched": "The adatom binds one more Cl, which may also stay bound to the terrace. The path ends at the adsorbed TaOCl₂, if that has a minimum, and the desorption is then given only as an energy.", "bonds_to_form": ["Ta65–Cl68"], "bonds_free_to_break_or_stay": ["Ta51–Cl68", "Ta62–Cl68", "Ta63–Cl68"]}, "outcome": "Two saddles were found on the path. The step's largest rise is from the surface before the step to the products apart. The barrier's saddle is that of the approach across the terrace, with the new bond's atoms still 4.1 Å apart. At the path's end the new ligand is on 3 terrace atoms. ", "values": [{"quantity": "barrier"}, {"quantity": "largest rise", "definition": "Each method's own largest rise from one state to a later one, between the reactants and the products, among the states that it calculated. In r²SCAN+rVV10 it's from the surface before the step to the products apart.", "eV": {"r²SCAN+rVV10": 5.68, "rev-vdW-DF2": 5.13, "RPBE": 3.71}, "agreement": "The slab's 2 methods with dispersion span 0.55 eV, or 10% of r²SCAN+rVV10's value.", "zero_point_term_to_add_eV": {"r²SCAN+rVV10": -0.03}}, {"quantity": "reaction energy", "definition": "The energy of the products apart less that of the surface before the step. It's negative where the step releases energy. The surface after is the lowest of 3 relaxed forms.", "eV": {"r²SCAN+rVV10": 5.68, "rev-vdW-DF2": 5.13, "RPBE": 3.71}, "agreement": "The slab's 2 methods with dispersion agree on the sign, and span 0.55 eV, or 10% of r²SCAN+rVV10's value. RPBE, without dispersion, has the same sign as r²SCAN+rVV10.", "zero_point_term_to_add_eV": {"r²SCAN+rVV10": -0.03}}, {"quantity": "reaction energy before anything leaves", "definition": "The energy of the path's end less that of the surface before the step. The path's end may not be the adsorbed product's lowest form.", "eV": {"r²SCAN+rVV10": 0.5, "rev-vdW-DF2": 0.45, "RPBE": 0.57}, "agreement": "The slab's 2 methods with dispersion agree on the sign, and span 0.05 eV, or 10% of r²SCAN+rVV10's value. RPBE, without dispersion, has the same sign as r²SCAN+rVV10.", "zero_point_term_to_add_eV": {"r²SCAN+rVV10": -0.01}}, {"quantity": "desorption energy of what leaves", "definition": "The energy of the products apart less that of the path's end. It includes the surface's relaxation afterwards, and no barrier to it was searched for. The path's end may not be the adsorbed product's lowest form.", "eV": {"r²SCAN+rVV10": 5.18, "rev-vdW-DF2": 4.68, "RPBE": 3.14}, "agreement": "The slab's 2 methods with dispersion agree on the sign, and span 0.50 eV, or 10% of r²SCAN+rVV10's value. RPBE, without dispersion, has the same sign as r²SCAN+rVV10.", "zero_point_term_to_add_eV": {"r²SCAN+rVV10": -0.03}}, {"quantity": "reaction energy to the lowest adsorbed product found", "definition": "The energy of the lowest adsorbed product found, less that of the surface before the step. It came from a later check, which compared the minima that DFT had already met with any new ones that a learned potential proposed and DFT relaxed. No path to it is given. In it the adatom is on 4 terrace atoms, and has O at 1.93 Å (on 3 terrace atoms), Cl at 2.33 Å (clear of the terrace) and Cl at 2.68 Å (on 3 terrace atoms).", "eV": {"r²SCAN+rVV10": 0.31, "rev-vdW-DF2": 0.3, "RPBE": 0.43}, "agreement": "The slab's 2 methods with dispersion agree on the sign, and span 0.01 eV, or 3% of r²SCAN+rVV10's value. RPBE, without dispersion, has the same sign as r²SCAN+rVV10."}, {"quantity": "desorption energy from the lowest adsorbed product found", "definition": "The energy of the products apart less that of this adsorbed product. No barrier to it was searched for.", "eV": {"r²SCAN+rVV10": 5.37, "rev-vdW-DF2": 4.83, "RPBE": 3.28}, "agreement": "The slab's 2 methods with dispersion agree on the sign, and span 0.54 eV, or 10% of r²SCAN+rVV10's value. RPBE, without dispersion, has the same sign as r²SCAN+rVV10."}], "notes": ["Where two minima follow each other on the path, the saddle between them wasn't located. They can differ in conformation or in bonding.", "In the surface after the step the other adsorbed Cl atoms are in the lowest arrangement that was relaxed for this record, so the energies to the gas include their rearranging."], "states": {"about": "All of these are r²SCAN+rVV10's, unless a key names another method. An atom's number is its place in the cell, and a bonded neighbour is any atom within about 1.3 times the sum of the covalent radii, which at a saddle can be a mere contact. Energies count from the surface before the step, with any arriving gas far away. An imaginary wavenumber is from DFT's curvature along a direction that the optimiser's model gave, so its size is a lower limit. Atoms' moments are Hirshfeld's. Where a molecule has no bound empty level, its LUMO is a state of its box. A d band's centre is taken from 10 eV below the Fermi level to 5 eV above. The dipole is the whole cell's, and is positive where its positive end is on top.", "in_order": [{"state": "the surface before the step", "is": "a minimum", "energy_eV": 0.0, "lengths_Å": {"Ta65–Cl68": 5.59, "Ta51–Cl68": 2.53, "Ta62–Cl68": 2.56, "Ta63–Cl68": 2.68}, "bonded_neighbours_Å": {"Ta51": "Cl68 2.53, 10 Ta at 2.72 to 3.53", "Ta62": "Cl68 2.56, 10 Ta at 2.72 to 3.53", "Ta63": "Cl68 2.68, 10 Ta at 2.78 to 3.50", "Ta65": "O66 1.92, Cl67 2.31, Ta49 2.61, Ta61 2.90, Ta64 2.98, Ta52 3.15", "Cl68": "Ta51 2.53, Ta62 2.56, Ta63 2.68"}, "bader_charges_e": {"Ta51": 0.08, "Ta62": 0.06, "Ta63": 0.09, "Ta65": 0.96, "Cl68": -0.73}, "work_function_eV": 4.66, "d_band_centres_from_the_fermi_level_eV": {"Ta51": 0.5, "Ta62": 0.55, "Ta63": 0.61, "Ta65": 0.53}, "dipole_e_Å": 0.25}, {"state": "the path's start", "is": "a minimum", "energy_eV": 0.0, "lengths_Å": {"Ta65–Cl68": 5.59, "Ta51–Cl68": 2.53, "Ta62–Cl68": 2.56, "Ta63–Cl68": 2.68}}, {"state": "saddle 1", "is": "a saddle", "energy_eV": 0.28, "lengths_Å": {"Ta65–Cl68": 5.52, "Ta51–Cl68": 2.53, "Ta62–Cl68": 2.56, "Ta63–Cl68": 2.7}, "angles_deg": {"Ta51–Cl68–Ta65": 108, "Ta62–Cl68–Ta65": 64, "Ta63–Cl68–Ta65": 129}, "imaginary_wavenumber_per_cm": 67, "bonded_neighbours_Å": {"Ta51": "Cl68 2.53, 10 Ta at 2.75 to 3.53", "Ta62": "Cl68 2.56, 10 Ta at 2.74 to 3.53", "Ta63": "Cl68 2.70, 10 Ta at 2.75 to 3.49", "Ta65": "O66 1.92, Cl67 2.31, Ta49 2.62, Ta61 2.88, Ta64 2.99, Ta52 3.15", "Cl68": "Ta51 2.53, Ta62 2.56, Ta63 2.70"}, "bader_charges_e": {"Ta51": 0.1, "Ta62": 0.07, "Ta63": 0.09, "Ta65": 0.97, "Cl68": -0.73}, "work_function_eV": 4.67, "dipole_e_Å": 0.24, "other_bonds_since_the_reactants": "Ta57–Cl71 parted"}, {"state": "intermediate 1", "is": "a minimum", "energy_eV": 0.06, "lengths_Å": {"Ta65–Cl68": 5.58, "Ta51–Cl68": 2.53, "Ta62–Cl68": 2.57, "Ta63–Cl68": 2.69}, "other_bonds_since_the_reactants": "Ta55–Cl71 and Ta58–Cl69 formed, and Ta54–Cl70 and Ta57–Cl71 parted"}, {"state": "saddle 2", "is": "a saddle", "energy_eV": 0.48, "lengths_Å": {"Ta65–Cl68": 4.08, "Ta51–Cl68": 3.49, "Ta62–Cl68": 2.47, "Ta63–Cl68": 4.0}, "angles_deg": {"Ta51–Cl68–Ta65": 130, "Ta62–Cl68–Ta65": 102, "Ta63–Cl68–Ta65": 145}, "imaginary_wavenumber_per_cm": 75, "bonded_neighbours_Å": {"Ta51": "10 Ta at 2.69 to 3.46", "Ta62": "Cl68 2.47, 10 Ta at 2.75 to 3.46", "Ta63": "10 Ta at 2.74 to 3.45", "Ta65": "O66 1.91, Cl67 2.31, Ta49 2.64, Ta61 2.92, Ta64 2.95, Ta52 3.09", "Cl68": "Ta62 2.47, Ta50 2.50"}, "bader_charges_e": {"Ta51": -0.06, "Ta62": 0.19, "Ta63": -0.08, "Ta65": 0.96, "Cl68": -0.69}, "work_function_eV": 4.69, "dipole_e_Å": 0.23, "other_bonds_since_the_reactants": "Ta50–Cl68, Ta55–Cl71 and Ta58–Cl69 formed, and Ta54–Cl70 and Ta57–Cl71 parted"}, {"state": "intermediate 2", "is": "a minimum", "energy_eV": 0.24, "lengths_Å": {"Ta65–Cl68": 3.41, "Ta51–Cl68": 4.13, "Ta62–Cl68": 2.49, "Ta63–Cl68": 4.52}, "other_bonds_since_the_reactants": "Ta50–Cl68, Ta55–Cl71, Ta58–Cl69 and Ta61–Cl68 formed, and Ta54–Cl70 and Ta57–Cl71 parted"}, {"state": "the path's end", "is": "a minimum", "energy_eV": 0.5, "lengths_Å": {"Ta65–Cl68": 2.81, "Ta51–Cl68": 4.67, "Ta62–Cl68": 3.33, "Ta63–Cl68": 5.62}, "bonded_neighbours_Å": {"Ta51": "10 Ta at 2.74 to 3.29", "Ta62": "10 Ta at 2.76 to 3.29", "Ta63": "O66 2.36, 10 Ta at 2.76 to 3.37", "Ta65": "O66 1.94, Cl67 2.32, Cl68 2.81, Ta64 2.72, Ta49 2.73, Ta52 2.96, Ta61 3.23", "Cl68": "Ta61 2.54, Ta50 2.55, Ta49 2.71, Ta65 2.81"}, "bader_charges_e": {"Ta51": -0.1, "Ta62": -0.05, "Ta63": 0.13, "Ta65": 1.04, "Cl68": -0.75}, "work_function_eV": 4.7, "dipole_e_Å": 0.22, "other_bonds_since_the_reactants": "Ta49–Cl68, Ta50–Cl68, Ta55–Cl71, Ta58–Cl69, Ta61–Cl68 and Ta63–O66 formed, and Ta54–Cl70 and Ta57–Cl71 parted"}, {"state": "the surface after the step", "is": "a minimum", "bonded_neighbours_Å": {"Ta51": "Cl71 2.52, 10 Ta at 2.77 to 3.53", "Ta62": "Cl71 2.52, 10 Ta at 2.77 to 3.53", "Ta63": "10 Ta at 2.77 to 3.30, Cl71 2.82"}, "bader_charges_e": {"Ta51": 0.09, "Ta62": 0.09, "Ta63": 0.03}, "work_function_eV": 4.57, "dipole_e_Å": 0.32}, {"state": "the leaving gas", "is": "a molecule of TaOCl₂", "lengths_Å": {"Ta65–Cl68": 2.28}, "bonded_neighbours_Å": {"Ta65": "O66 1.70, Cl67 2.28, Cl68 2.28", "Cl68": "Ta65 2.28"}, "bader_charges_e": {"Ta65": 2.12, "Cl68": -0.6}, "moments_muB": {"molecule": 1.0, "Ta65": 1.0}, "homo_lumo_gap_eV": {"r²SCAN+rVV10": 2.49}}]}, "structures": {"about": "Positions in Å of the reacting groups and the atoms that hold them, with the vacuum along +z. The minima and saddles are r²SCAN+rVV10's. The slab is periodic in its plane, so two bonded atoms may be printed a cell apart.", "the path's start": "Ta49 3.87 5.55 12.74; Ta50 2.86 8.12 12.92; Ta51 1.98 10.86 12.91; Ta52 4.76 2.79 13.01; Ta61 0.99 5.29 12.93; Ta62 -0.04 7.96 12.93; Ta63 2.81 -0.12 12.94; Ta64 1.84 2.58 12.91; Ta65 2.92 4.49 14.93; O66 3.28 2.66 14.49; Cl67 2.57 5.70 16.87; Cl68 0.72 9.62 14.73", "saddle 1": "Ta49 3.88 5.56 12.75; Ta50 2.87 8.13 12.93; Ta51 1.98 10.86 12.89; Ta52 4.74 2.80 13.02; Ta61 0.97 5.27 12.94; Ta62 -0.04 7.97 12.91; Ta63 2.82 -0.12 12.93; Ta64 1.84 2.57 12.93; Ta65 2.90 4.51 14.94; O66 3.27 2.67 14.51; Cl67 2.58 5.71 16.88; Cl68 0.76 9.59 14.71", "saddle 2": "Ta49 3.92 5.52 12.76; Ta50 2.90 8.14 12.98; Ta51 1.94 10.82 12.80; Ta52 4.75 2.77 12.99; Ta61 1.00 5.22 13.00; Ta62 -0.09 8.02 12.92; Ta63 2.83 -0.10 12.90; Ta64 1.83 2.62 12.89; Ta65 2.99 4.38 14.95; O66 3.28 2.55 14.46; Cl67 2.88 5.51 16.96; Cl68 1.34 8.11 14.93", "the path's end": "Ta49 3.87 5.39 12.94; Ta50 2.89 8.14 12.94; Ta51 1.94 10.73 12.83; Ta52 4.77 2.71 12.89; Ta61 0.90 5.27 12.96; Ta62 -0.03 8.10 12.88; Ta63 2.86 0.06 13.01; Ta64 1.74 2.66 12.81; Ta65 2.96 3.79 14.96; O66 3.30 2.01 14.27; Cl67 3.02 4.30 17.23; Cl68 2.20 6.49 14.77"}, "notes_on_the_results": {"doubts": ["By intermediate 1, Ta54–Cl70 parted too. The equation doesn't show that, and the energies include it."]}, "run_times": ["search for an adatom's site with the learned potential PET-MAD and D3(BJ), 2 runs (71 atoms): 296 to 581 s each on 16 vCPUs (AMD EPYC, Intel Xeon).", "r²SCAN+rVV10 relaxation, with the learned potential PET-MAD choosing the steps, 13 runs (67 to 71 atoms): 311 to 1,152 s each on 16 vCPUs (AMD EPYC, AMD EPYC 9755, Intel Xeon, Intel Xeon 6975P-C, Intel Xeon Platinum 8488C).", "r²SCAN+rVV10 single point, with a search for lower electronic states, 20 runs (67 to 71 atoms): 1,911 to 6,638 s each on 16 vCPUs (AMD EPYC, AMD EPYC 9755, Intel Xeon, Intel Xeon 6975P-C).", "r²SCAN+rVV10 relaxations of a molecule in the DFT code, from several shapes and spins (4 atoms): 487 s on 8 vCPUs (Intel Xeon).", "starts for a second search with the learned potential PET-MAD and D3(BJ), 2 runs (71 atoms): 135 to 136 s each on 8 vCPUs (AMD EPYC).", "searches for saddles and their ends with a learned potential, and not DFT, 7 runs (71 atoms): 50 to 136 s each on one shared H100.", "single points on a second search's paths with the learned potential PET-MAD and D3(BJ), 2 runs (71 atoms): 67 to 86 s each on 4 vCPUs (AMD EPYC, Intel Xeon).", "search for the step's paths with the learned potential PET-MAD and D3(BJ), 2 runs (71 atoms): 901 to 2,640 s each on 16 vCPUs (AMD EPYC).", "r²SCAN+rVV10 search for saddles and their ends in the DFT code, with the learned potential PET-MAD choosing the steps, 2 runs (71 atoms): 9,909 to 12,642 s each on 16 vCPUs (AMD EPYC 9755, Intel Xeon).", "relaxations with the learned potential PET-MAD and D3(BJ) (67 atoms): 178 s on 8 vCPUs (Intel Xeon).", "r²SCAN+rVV10 relaxation of a molecule in the DFT code, with the learned potential PET-MAD choosing the steps, 2 runs (4 atoms): 169 to 355 s each on 8 vCPUs (Intel Xeon).", "r²SCAN+rVV10 single point of a molecule in the DFT code, with a search for lower electronic states, 2 runs (4 atoms): 49 to 111 s each on 8 vCPUs (AMD EPYC 9755, Intel Xeon).", "rev-vdW-DF2 single point of a molecule in the DFT code, with a search for lower electronic states (4 atoms): 57 s on 8 vCPUs (AMD EPYC 9755).", "RPBE single point of a molecule in the DFT code, with a search for lower electronic states (4 atoms): 35 s on 8 vCPUs (AMD EPYC 9755).", "rev-vdW-DF2 single point, with a search for lower electronic states, 2 runs (71 atoms): 1,592 to 1,724 s each on 16 vCPUs (AMD EPYC 9755).", "RPBE single point, with a search for lower electronic states, 2 runs (71 atoms): 1,242 to 1,527 s each on 16 vCPUs (AMD EPYC 9755).", "rev-vdW-DF2 single points on 3 structures in the DFT code, with a search for lower electronic states, 2 runs (71 atoms): 2,684 to 10,589 s each on 16 vCPUs (AMD EPYC, AMD EPYC 9755).", "RPBE single points on 3 structures in the DFT code, with a search for lower electronic states, 2 runs (71 atoms): 2,533 to 4,001 s each on 16 vCPUs (AMD EPYC 9755, Intel Xeon).", "r²SCAN+rVV10 force constants by finite differences in the DFT code, 6 runs (67 to 71 atoms): 1,862 to 7,042 s each on 16 vCPUs (AMD EPYC, AMD EPYC 9755, Intel Xeon, Intel Xeon 6975P-C).", "r²SCAN+rVV10 force constants by finite differences in the DFT code (4 atoms): 485 s on 8 vCPUs (Intel Xeon).", "search for paths from an adatom's other sides with the learned potential PET-MAD and D3(BJ) (71 atoms): 1,115 s on 16 vCPUs (AMD EPYC).", "relaxations with a learned potential, and not DFT (71 atoms): 1 s on one shared H100.", "r²SCAN+rVV10 rough relaxation of a proposed saddle across its mode in the DFT code, with the learned potential PET-MAD choosing the steps, 3 runs (71 atoms): 271 to 415 s each on 16 vCPUs (AMD EPYC 9755, Intel Xeon 6975P-C).", "r²SCAN+rVV10 rough relaxation of a proposed minimum in the DFT code, with the learned potential PET-MAD choosing the steps, 2 runs (71 atoms): 358 to 406 s each on 16 vCPUs (AMD EPYC 9755)."]}